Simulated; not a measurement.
{"subject": "A step of wet etching: the Ga–As bond of Ga(OH)₂(H₂O)–AsH₂, attacked in water by H₂O₂, as an oxidant, with no further water molecules", "context": "The cluster is a free molecule that stands for one site of GaAs, with no lattice to hold it. A metal starts with at most four neighbours here, fewer than it has in many solids, and so may react far more easily than its film. Its levels include its uptake of water, which is taken to be fast, so they aren't like for like with a nonmetal's. It can take up only the case's own few waters, which it shares with any second metal, so it may still have too few. The etchant is met in peroxide baths. Clusters and etchants are crossed systematically, so this needn't be a workable etch, and one step's rate isn't a film's etch rate.", "cluster_smiles": "[OH][Ga:1]([OH])(<-[OH2])[AsH2:2]", "etchant_smiles": "[OH:3][OH:4]", "numbered_atoms": "1 is the centre, 2 leaves it, and 3 or an atom like it attacks, and parts from 4. Protons on N, O, S and halogens are free to move, so the names are of the starting forms.", "total_charge": 0, "method": {"search": "A learned potential (OrbMol-v2), with a correction for the solvent that we fitted to DFT, searched at random for the complexes, intermediates and saddles, with protons passing directly or by way of the other molecules. It kept only paths on which the named etchant breaks the named bond, though a water may bind the centre too, and which leave the cluster's other bonds whole. So an attack by another of the molecules, on another bond or on a capping group may be faster. Most of that search ran on a quicker network that we taught to copy the potential, which then refined the lowest. A second search tried more of the waters on each metal, and other ways of sharing them and their protons, at the minima and saddles of the likelier paths, and a third did so again at those that then seemed to decide the barrier. DFT converged those that seemed clearly lower, and ωB97M-V chose among them. B3LYP-D4 binds each of a metal's ligands about 10 kJ/mol more weakly than ωB97M-V. That, and its liking for H₃O⁺, were then allowed for in choosing those forms, the paths and the side wells. A further search sought only a 1,2-shift, in which the oxidant's O binds one end of the bond, and the other end moves on to it as the oxidant splits. All structures are closed shells, so no path by way of radicals, or of the solid's own electrons and holes, was searched.", "structures_and_vibrations": "B3LYP-D4 in PySCF, in a C-PCM continuum of water with SMD's radii (but at least 2 Å for metals), then converged the lowest candidates, followed each saddle downhill to both its ends by relaxations in short steps, and gave the vibrations, by differences of its forces. Its basis is def2-SVP on H to F, and def2-TZVP on heavier atoms without the main groups' f functions, with diffuse functions on N, chalcogens and halogens. Every structure, vibration and energy here is from DFT or beyond. ", "energies": "Final energies are single points by PySCF, in the def2-TZVPD basis with density fitting, in SMD's continuum of water at 25 °C, with SMD18's radii for Br and I and at least 2 Å for each metal. Elements past Kr have def2's scalar-relativistic core potentials, and there is no other relativity, no spin–orbit coupling and no counterpoise correction. The second continuum is C-PCM, with 1.2 times the van der Waals radii (1.32 Å for H, and at least 2.4 Å for metals) and no surface tensions. The values in a vacuum are on the same structures. There most ions with two or more negative charges don't bind their last electrons, which only the basis holds in. CCSD(T) is a composite estimate of its basis limit in a vacuum, with ωB97M-V's solvation energy added: Hartree–Fock in quadruple zeta, MP2's correlation extrapolated from triple and quadruple zeta (both by PySCF), and Psi4's DLPNO-CCSD(T) less its local MP2 in triple zeta, with its normal cut-offs, but for a tight one on pairs and looser ones on triples. The bases are jun-cc-pV(n+d)Z for H, B to F and Al to Cl, cc-pwCVnZ for the d block, and aug-cc-pwCVnZ less its highest diffuse shell for the heavier p block, with core potentials from Cu on. The d block's outer cores and the heavier p block's d shells are correlated, and other cores are frozen. On 14 small reactions of ours, the local approximation was 0.014 eV (0.6% of their mean size) from canonical CCSD(T) on average, and at most 0.04 eV (3%), and bound every complex a little too weakly.", "charges_and_bond_orders": "Charges, Wiberg's bond orders (both in intrinsic atomic orbitals) and frontier levels are ωB97M-V's in SMD. Atoms are numbered by their lines in that point's own structure, and angles are in degrees.", "free_energies": "A free energy adds to each method's energy the zero-point and thermal terms of a rigid rotor and harmonic oscillator, with Grimme's free-rotor entropy for soft modes, at 1 mol/L. Each state is the lowest arrangement that was found for it, with no symmetry number or entropy of conformers, so values are for one bond. Changes of conformer and of hydrogen bonds, the moves of protons away from an intermediate's centre or within the reactants' and products' complexes, and a metal's uptake of water are all taken to be fast.", "barriers_and_rates": "The barrier is the largest rise in free energy along the path, from the separate reactants, their complex, or any intermediate that is reached before that rise's top. B3LYP-D4, with estimated thermal terms, judges which minima off the path are so reached. But where such a minimum seemed deep enough to raise the barrier, and its way in lay within about 30 kJ/mol of that top, ωB97M-V at 25 °C settles it for all methods. Every method's barrier is along the path that is lowest by ωB97M-V, which needn't be its own lowest. Rates are Eyring's, with no tunnelling or recrossing. The continuum is that of pure water at 25 °C at every temperature, which is a rough stand-in for a hot or concentrated bath, and its own entropy is counted in the energy. Bringing molecules together costs a gas's entropy here, so a barrier from the separate reactants probably grows too fast with temperature, by roughly 15 kJ/mol in 100 K, and these rates give no reliable activation energy."}, "known_errors": "These calculations missed their check against measurements, in every method. On 31 measured rates of molecules in water, ωB97M-V's barriers are 13 kJ/mol (17%) off on average, which is over a hundredfold in rate. It orders 49 of 53 clearly different pairs of molecules' rates rightly, but its differences are about as far off as the measured ones are large. Against 19 etch rates of Si, Ge and their compounds, each taken as one site's barrier, it's 27 kJ/mol (30%) off, and orders only 16 of 21 clear pairs rightly, so it doesn't predict selectivities. Its 22 activation energies are 30 kJ/mol (51%) too low on average. No molecule tested an oxidation, fluoride's attack on Si, or any bond of Si or Ge but Si–O, and nothing tested HfO₂, ZrO₂, a low-k film or any III–V compound but AlN. For metals, ωB97M-V's barriers are 15 kJ/mol (29%) too low on average for eight exchanges on dissolved Al and Ga. Against nine etch rates of metals' oxides they are 44 (54%) too low, and order only 8 of 14 clear pairs rightly. In our oxidations by peroxides, ωB97M-V is on average 14 kJ/mol (about 12% of the barrier) above CCSD(T) at 100 highest saddles whose O–O is over 1.7 Å, by up to 49, but on average level with it at 292 shorter ones. So a barrier with a long O–O is probably too high, and its choice between two mechanisms with unlike O–O lengths is unreliable. The products' complex is the lowest oxidised form that was found, which may lie further steps beyond the last saddle. In our own tests, three new searches in place of the one, with an earlier and less thorough way of following them up, moved 102 barriers by 4 kJ/mol (6%) on average, 13 of them by over 10, and by at most 26. Converging and vibrating the structures again in a triple-zeta basis on every atom moved 21 smaller cases' barriers by 1.2 kJ/mol (1.4%) on average, and by at most 4. The forces leave out the grid's response. Adding it, on a finer grid, moved 34 structures' free energies by 0.3 kJ/mol on average (0.4% of a typical barrier), and by at most 3.", "separate_reactants": {"about": "The zero of every level is the cluster alone at 1 mol/L, and the etchant together with its waters at 1 mol/L, each in the continuum. Its metal has taken up no more water there, so the other levels include any that it then binds.", "cluster": {"centre": "Ga2", "centre's_charge": 1.08, "centre's_neighbours": [{"atoms": "Ga2–As5", "group": "AsH₂, which leaves", "length_ang": 2.428, "bond_order": 0.95, "charge": -0.14}, {"atoms": "Ga2–O1", "group": "OH", "length_ang": 1.856, "bond_order": 0.68, "charge": -0.94, "hydrogen_bonds_accepted": 0, "angle_from_the_leaving_atom": 122}, {"atoms": "Ga2–O3", "group": "OH₂", "length_ang": 2.097, "bond_order": 0.33, "charge": -0.68, "hydrogen_bonds_accepted": 0, "angle_from_the_leaving_atom": 106}, {"atoms": "Ga2–O4", "group": "OH", "length_ang": 1.854, "bond_order": 0.68, "charge": -0.94, "hydrogen_bonds_accepted": 0, "angle_from_the_leaving_atom": 123}], "highest_filled_eV": -8.891, "lowest_empty_eV": 0.555}, "etchant_with_its_waters": {"molecules": "H₂O₂", "highest_filled_eV": -11.166}}, "mechanism": "oxidation in several steps", "lowest_path_found": [{"point": "the reactants' complex", "molecules": "AsGaH₆O₃ + H₂O₂", "free_energy_at_25_C_kJ_per_mol": {"ωB97M-V": 14.4, "PBE0-D3(BJ)": 11.2, "r²SCAN-D4": 6.3, "LC-ωPBE-D3(BJ)": 19.2, "CCSD(T)": 17.6, "ωB97M-V in C-PCM": 9.1}, "energy_without_thermal_terms_by_ωB97M-V_kJ_per_mol": -44.3, "centre": "Ga2", "centre's_charge": 1.06, "centre's_neighbours": [{"atoms": "Ga2–As5", "group": "AsH₂, which leaves", "length_ang": 2.417, "bond_order": 1.0, "charge": -0.09}, {"atoms": "Ga2–O1", "group": "OH", "length_ang": 1.871, "bond_order": 0.64, "charge": -0.89, "hydrogen_bonds_accepted": 1, "angle_from_the_leaving_atom": 125}, {"atoms": "Ga2–O3", "group": "OH₂", "length_ang": 2.08, "bond_order": 0.35, "charge": -0.69, "hydrogen_bonds_accepted": 0, "angle_from_the_leaving_atom": 112}, {"atoms": "Ga2–O4", "group": "OH", "length_ang": 1.876, "bond_order": 0.64, "charge": -0.9, "hydrogen_bonds_accepted": 1, "angle_from_the_leaving_atom": 124}]}, {"point": "saddle 1", "what": "Between the two ends of its descents, Ga2–O6 forms, Ga2–O4 breaks and H14 moves from O6 to O3.", "unstable_mode_per_cm": "609i", "that_mode_mostly_changes": ["O6–H14", "O3–H14"], "free_energy_at_25_C_kJ_per_mol": {"ωB97M-V": 66.6, "PBE0-D3(BJ)": 62.6, "r²SCAN-D4": 51.6, "LC-ωPBE-D3(BJ)": 70.7, "CCSD(T)": 77.0, "ωB97M-V in C-PCM": 64.2}, "energy_without_thermal_terms_by_ωB97M-V_kJ_per_mol": 20.3, "centre": "Ga2", "centre's_charge": 1.05, "centre's_neighbours": [{"atoms": "Ga2–As5", "group": "AsH₂, which leaves", "length_ang": 2.418, "bond_order": 0.98, "charge": -0.1}, {"atoms": "Ga2–O1", "group": "OH", "length_ang": 1.861, "bond_order": 0.65, "charge": -0.9, "hydrogen_bonds_accepted": 1, "angle_from_the_leaving_atom": 136}, {"atoms": "Ga2–O3", "group": "OH₂", "length_ang": 2.002, "bond_order": 0.42, "charge": -0.76, "hydrogen_bonds_accepted": 0, "angle_from_the_leaving_atom": 122}, {"atoms": "Ga2–O4", "group": "OH₂", "length_ang": 2.137, "bond_order": 0.31, "charge": -0.68, "hydrogen_bonds_accepted": 0, "angle_from_the_leaving_atom": 99}, {"atoms": "Ga2–O6", "group": "O(O)", "length_ang": 2.308, "bond_order": 0.26, "charge": -0.55, "hydrogen_bonds_accepted": 1, "angle_from_the_leaving_atom": 98}], "other_changing_bonds": [{"atoms": "O3–H14", "length_ang": 1.117, "bond_order": 0.52}, {"atoms": "O6–H14", "length_ang": 1.347, "bond_order": 0.3}]}, {"point": "intermediate 1", "what": "an intermediate with the bond whole, and a new group other than water on the metal", "molecules": "AsGaH₆O₄ + H₂O", "free_energy_at_25_C_kJ_per_mol": {"ωB97M-V": 15.1, "PBE0-D3(BJ)": 11.7, "r²SCAN-D4": 6.3, "LC-ωPBE-D3(BJ)": 19.0, "CCSD(T)": 17.4, "ωB97M-V in C-PCM": 12.4}, "energy_without_thermal_terms_by_ωB97M-V_kJ_per_mol": -37.5, "centre": "Ga2", "centre's_charge": 1.05, "centre's_neighbours": [{"atoms": "Ga2–As5", "group": "AsH₂, which leaves", "length_ang": 2.424, "bond_order": 0.98, "charge": -0.11}, {"atoms": "Ga2–O1", "group": "OH", "length_ang": 1.851, "bond_order": 0.7, "charge": -0.94, "hydrogen_bonds_accepted": 0, "angle_from_the_leaving_atom": 126}, {"atoms": "Ga2–O3", "group": "OH₂", "length_ang": 2.032, "bond_order": 0.39, "charge": -0.7, "hydrogen_bonds_accepted": 0, "angle_from_the_leaving_atom": 107}, {"atoms": "Ga2–O7", "group": "O(O)", "length_ang": 1.91, "bond_order": 0.58, "charge": -0.56, "hydrogen_bonds_accepted": 0, "angle_from_the_leaving_atom": 115}]}, {"point": "saddle 2", "what": "Between the two ends of its descents, Ga2–O6 forms, As5–O7 forms, Ga2–As5 breaks, O6–O7 breaks, H8 moves from O4 to O6 and H9 moves from O3 to O4.", "unstable_mode_per_cm": "495i", "that_mode_mostly_changes": ["O6–O7", "As5–O7"], "free_energy_at_25_C_kJ_per_mol": {"ωB97M-V": 125.6, "PBE0-D3(BJ)": 102.2, "r²SCAN-D4": 65.5, "LC-ωPBE-D3(BJ)": 145.8, "CCSD(T)": 121.2, "ωB97M-V in C-PCM": 123.9}, "energy_without_thermal_terms_by_ωB97M-V_kJ_per_mol": 75.8, "centre": "Ga2", "centre's_charge": 1.12, "centre's_neighbours": [{"atoms": "Ga2–As5", "group": "AsH₂, which leaves", "length_ang": 2.477, "bond_order": 0.78, "charge": -0.07}, {"atoms": "Ga2–O1", "group": "OH", "length_ang": 1.845, "bond_order": 0.7, "charge": -0.93, "hydrogen_bonds_accepted": 0, "angle_from_the_leaving_atom": 121}, {"atoms": "Ga2–O3", "group": "OH", "length_ang": 1.864, "bond_order": 0.64, "charge": -0.89, "hydrogen_bonds_accepted": 1, "angle_from_the_leaving_atom": 119}, {"atoms": "Ga2–O6", "group": "OH₂(O)", "length_ang": 3.13, "bond_order": 0, "charge": -0.42, "hydrogen_bonds_accepted": 0, "angle_from_the_leaving_atom": 111}, {"atoms": "Ga2–O7", "group": "O(O)", "length_ang": 1.895, "bond_order": 0.55, "charge": -0.5, "hydrogen_bonds_accepted": 0, "angle_from_the_leaving_atom": 82}], "other_changing_bonds": [{"atoms": "O4–H8", "length_ang": 1.487, "bond_order": 0.22}, {"atoms": "As5–O7", "length_ang": 2.896, "bond_order": 0.22}, {"atoms": "O6–O7", "length_ang": 1.731, "bond_order": 0.7}, {"atoms": "O6–H8", "length_ang": 1.047, "bond_order": 0.61}]}, {"point": "the products' complex", "molecules": "AsGaH₆O₄ + H₂O", "free_energy_at_25_C_kJ_per_mol": {"ωB97M-V": -306.6, "PBE0-D3(BJ)": -293.7, "r²SCAN-D4": -302.3, "LC-ωPBE-D3(BJ)": -304.7, "CCSD(T)": -310.6, "ωB97M-V in C-PCM": -299.6}, "energy_without_thermal_terms_by_ωB97M-V_kJ_per_mol": -354.6, "centre": "Ga2", "centre's_charge": 1.37, "centre's_neighbours": [{"atoms": "Ga2–As5", "group": "AsH₂(O), which leaves", "length_ang": 3.484, "bond_order": 0, "charge": 0.62}, {"atoms": "Ga2–O1", "group": "OH", "length_ang": 1.836, "bond_order": 0.7, "charge": -0.94, "hydrogen_bonds_accepted": 0}, {"atoms": "Ga2–O3", "group": "OH", "length_ang": 1.836, "bond_order": 0.7, "charge": -0.94, "hydrogen_bonds_accepted": 0}, {"atoms": "Ga2–O4", "group": "OH", "length_ang": 1.86, "bond_order": 0.64, "charge": -0.91, "hydrogen_bonds_accepted": 1}, {"atoms": "Ga2–O7", "group": "OH(As)", "length_ang": 1.955, "bond_order": 0.43, "charge": -0.76, "hydrogen_bonds_accepted": 0}]}], "barrier": {"at_25_C_kJ_per_mol": {"ωB97M-V": 125.6, "PBE0-D3(BJ)": 102.2, "r²SCAN-D4": 65.5, "LC-ωPBE-D3(BJ)": 145.8, "CCSD(T)": 121.2, "ωB97M-V in C-PCM": 123.9}, "range_over_the_methods_kJ_per_mol": 80.3, "that_range_as_percent_of_ωB97M-V's_barrier": 64, "by_ωB97M-V_it_runs": "from the separate reactants to saddle 2", "its_parts_by_ωB97M-V_kJ_per_mol": {"energy_in_a_vacuum": 24.6, "the_continuum": 51.2, "zero_point_energy": 3.6, "thermal_enthalpy": -3.6, "minus_T_times_entropy": 49.9}, "the_same_rise_by_the_structures'_B3LYP-D4_kJ_per_mol": 84.6}, "rates": [{"celsius": 25, "barrier_by_ωB97M-V_kJ_per_mol": 125.6, "log10_of_the_rate_per_second_with_1_mol_per_L_of_etchant": {"ωB97M-V": -9.2, "PBE0-D3(BJ)": -5.1, "r²SCAN-D4": 1.3, "LC-ωPBE-D3(BJ)": -12.8, "CCSD(T)": -8.4, "ωB97M-V in C-PCM": -8.9}}, {"celsius": 80, "barrier_by_ωB97M-V_kJ_per_mol": 134.7, "log10_of_the_rate_per_second_with_1_mol_per_L_of_etchant": {"ωB97M-V": -7.1, "PBE0-D3(BJ)": -3.6, "r²SCAN-D4": 1.8, "LC-ωPBE-D3(BJ)": -10.0, "CCSD(T)": -6.4, "ωB97M-V in C-PCM": -6.8}}], "another_path": {"mechanism": "oxidation in several steps", "points": ["the reactants' complex", {"point": "saddle 3", "what": "Between the two ends of its descents, As5–O7 forms, O6–O7 breaks and H15 moves from O7 to O6.", "unstable_mode_per_cm": "506i", "that_mode_mostly_changes": ["O6–O7", "As5–O7"], "free_energy_at_25_C_kJ_per_mol": {"ωB97M-V": 127.1, "PBE0-D3(BJ)": 98.9, "r²SCAN-D4": 65.8, "LC-ωPBE-D3(BJ)": 145.3, "CCSD(T)": 100.9, "ωB97M-V in C-PCM": 132.3}, "energy_without_thermal_terms_by_ωB97M-V_kJ_per_mol": 92.4, "centre": "Ga2", "centre's_charge": 1.12, "centre's_neighbours": [{"atoms": "Ga2–As5", "group": "AsH₂(O), which leaves", "length_ang": 2.447, "bond_order": 0.85, "charge": 0.07}, {"atoms": "Ga2–O1", "group": "OH", "length_ang": 1.844, "bond_order": 0.7, "charge": -0.94, "hydrogen_bonds_accepted": 0, "angle_from_the_leaving_atom": 120}, {"atoms": "Ga2–O3", "group": "OH", "length_ang": 1.844, "bond_order": 0.7, "charge": -0.94, "hydrogen_bonds_accepted": 0, "angle_from_the_leaving_atom": 120}, {"atoms": "Ga2–O4", "group": "OH₂", "length_ang": 2.073, "bond_order": 0.33, "charge": -0.68, "hydrogen_bonds_accepted": 0, "angle_from_the_leaving_atom": 108}], "other_changing_bonds": [{"atoms": "As5–O7", "length_ang": 2.363, "bond_order": 0.31}, {"atoms": "O6–O7", "length_ang": 1.757, "bond_order": 0.7}]}, {"point": "intermediate 2", "what": "an intermediate with the bond whole, and no new group other than water on the metal, after the oxidant has split", "molecules": "AsGaH₆O₄ + H₂O", "free_energy_at_25_C_kJ_per_mol": {"ωB97M-V": -231.1, "PBE0-D3(BJ)": -241.3, "r²SCAN-D4": -245.9, "LC-ωPBE-D3(BJ)": -247.9, "CCSD(T)": -231.8, "ωB97M-V in C-PCM": -207.0}, "energy_without_thermal_terms_by_ωB97M-V_kJ_per_mol": -283.9, "centre": "Ga2", "centre's_charge": 1.17, "centre's_neighbours": [{"atoms": "Ga2–As5", "group": "AsH₂(O), which leaves", "length_ang": 2.471, "bond_order": 0.73, "charge": 0.88}, {"atoms": "Ga2–O1", "group": "OH", "length_ang": 1.84, "bond_order": 0.7, "charge": -0.93, "hydrogen_bonds_accepted": 0, "angle_from_the_leaving_atom": 116}, {"atoms": "Ga2–O3", "group": "OH", "length_ang": 1.839, "bond_order": 0.7, "charge": -0.94, "hydrogen_bonds_accepted": 0, "angle_from_the_leaving_atom": 116}, {"atoms": "Ga2–O4", "group": "OH₂", "length_ang": 1.971, "bond_order": 0.43, "charge": -0.72, "hydrogen_bonds_accepted": 0, "angle_from_the_leaving_atom": 105}]}, {"point": "saddle 4", "what": "Between the two ends of its descents, H10 moves from O4 to O7 and H15 moves from O7 to O6.", "unstable_mode_per_cm": "791i", "that_mode_mostly_changes": ["O7–H10", "O4–H10", "O6–H15"], "free_energy_at_25_C_kJ_per_mol": {"ωB97M-V": -238.0, "PBE0-D3(BJ)": -252.0, "r²SCAN-D4": -259.0, "LC-ωPBE-D3(BJ)": -258.3, "CCSD(T)": -235.4, "ωB97M-V in C-PCM": -215.9}, "energy_without_thermal_terms_by_ωB97M-V_kJ_per_mol": -279.3, "note": "By ωB97M-V, with the thermal terms, it lies under a neighbouring minimum, and so is no barrier from that side.", "centre": "Ga2", "centre's_charge": 1.18, "centre's_neighbours": [{"atoms": "Ga2–As5", "group": "AsH₂(O), which leaves", "length_ang": 2.483, "bond_order": 0.7, "charge": 0.86}, {"atoms": "Ga2–O1", "group": "OH", "length_ang": 1.844, "bond_order": 0.7, "charge": -0.94, "hydrogen_bonds_accepted": 0, "angle_from_the_leaving_atom": 114}, {"atoms": "Ga2–O3", "group": "OH", "length_ang": 1.843, "bond_order": 0.7, "charge": -0.94, "hydrogen_bonds_accepted": 0, "angle_from_the_leaving_atom": 114}, {"atoms": "Ga2–O4", "group": "OH₂", "length_ang": 1.929, "bond_order": 0.49, "charge": -0.77, "hydrogen_bonds_accepted": 0, "angle_from_the_leaving_atom": 105}], "other_changing_bonds": [{"atoms": "O4–H10", "length_ang": 1.174, "bond_order": 0.45}, {"atoms": "O6–H15", "length_ang": 1.361, "bond_order": 0.3}, {"atoms": "O7–H10", "length_ang": 1.246, "bond_order": 0.39}, {"atoms": "O7–H15", "length_ang": 1.098, "bond_order": 0.55}]}, {"point": "intermediate 3", "what": "an intermediate with the bond whole, and no new group other than water on the metal, after the oxidant has split", "molecules": "AsGaH₆O₄ + H₂O", "free_energy_at_25_C_kJ_per_mol": {"ωB97M-V": -276.6, "PBE0-D3(BJ)": -278.8, "r²SCAN-D4": -281.6, "LC-ωPBE-D3(BJ)": -289.7, "CCSD(T)": -277.8, "ωB97M-V in C-PCM": -255.3}, "energy_without_thermal_terms_by_ωB97M-V_kJ_per_mol": -328.7, "centre": "Ga2", "centre's_charge": 1.21, "centre's_neighbours": [{"atoms": "Ga2–As5", "group": "AsH₂(O), which leaves", "length_ang": 2.534, "bond_order": 0.61, "charge": 0.82}, {"atoms": "Ga2–O1", "group": "OH", "length_ang": 1.846, "bond_order": 0.69, "charge": -0.94, "hydrogen_bonds_accepted": 0, "angle_from_the_leaving_atom": 108}, {"atoms": "Ga2–O3", "group": "OH", "length_ang": 1.841, "bond_order": 0.69, "charge": -0.94, "hydrogen_bonds_accepted": 0, "angle_from_the_leaving_atom": 108}, {"atoms": "Ga2–O4", "group": "OH", "length_ang": 1.86, "bond_order": 0.63, "charge": -0.89, "hydrogen_bonds_accepted": 1, "angle_from_the_leaving_atom": 106}]}, {"point": "saddle 5", "what": "Between the two ends of its descents, Ga2–O6 forms and Ga2–As5 breaks.", "unstable_mode_per_cm": "125i", "that_mode_mostly_changes": ["Ga2–O6"], "free_energy_at_25_C_kJ_per_mol": {"ωB97M-V": -259.3, "PBE0-D3(BJ)": -252.6, "r²SCAN-D4": -259.6, "LC-ωPBE-D3(BJ)": -266.1, "CCSD(T)": -256.9, "ωB97M-V in C-PCM": -245.6}, "energy_without_thermal_terms_by_ωB97M-V_kJ_per_mol": -307.2, "centre": "Ga2", "centre's_charge": 1.18, "centre's_neighbours": [{"atoms": "Ga2–As5", "group": "AsH₂(O), which leaves", "length_ang": 2.581, "bond_order": 0.57, "charge": 0.81}, {"atoms": "Ga2–O1", "group": "OH", "length_ang": 1.848, "bond_order": 0.67, "charge": -0.93, "hydrogen_bonds_accepted": 0, "angle_from_the_leaving_atom": 106}, {"atoms": "Ga2–O3", "group": "OH", "length_ang": 1.84, "bond_order": 0.7, "charge": -0.94, "hydrogen_bonds_accepted": 0, "angle_from_the_leaving_atom": 101}, {"atoms": "Ga2–O4", "group": "OH", "length_ang": 1.866, "bond_order": 0.63, "charge": -0.92, "hydrogen_bonds_accepted": 1, "angle_from_the_leaving_atom": 89}, {"atoms": "Ga2–O6", "group": "OH₂", "length_ang": 2.685, "bond_order": 0.12, "charge": -0.76, "hydrogen_bonds_accepted": 0, "angle_from_the_leaving_atom": 176}]}, "the products' complex"], "barrier_at_25_C_kJ_per_mol": {"ωB97M-V": 127.1, "PBE0-D3(BJ)": 98.9, "r²SCAN-D4": 65.8, "LC-ωPBE-D3(BJ)": 145.3, "CCSD(T)": 100.9, "ωB97M-V in C-PCM": 132.3}}, "other_minima": [{"point": "intermediate 4", "what": "an intermediate with the bond whole, and a new group other than water on the metal", "molecules": "AsGaH₆O₄ + H₂O", "free_energy_at_25_C_kJ_per_mol": {"ωB97M-V": 25.3, "PBE0-D3(BJ)": 18.7, "r²SCAN-D4": 14.1, "LC-ωPBE-D3(BJ)": 29.2, "CCSD(T)": 28.2, "ωB97M-V in C-PCM": 17.4}, "energy_without_thermal_terms_by_ωB97M-V_kJ_per_mol": -29.9, "centre": "Ga2", "centre's_charge": 1.06, "centre's_neighbours": [{"atoms": "Ga2–As5", "group": "AsH₂, which leaves", "length_ang": 2.416, "bond_order": 0.99, "charge": -0.09}, {"atoms": "Ga2–O1", "group": "OH", "length_ang": 1.866, "bond_order": 0.66, "charge": -0.89, "hydrogen_bonds_accepted": 1, "angle_from_the_leaving_atom": 123}, {"atoms": "Ga2–O3", "group": "OH", "length_ang": 1.872, "bond_order": 0.63, "charge": -0.9, "hydrogen_bonds_accepted": 1, "angle_from_the_leaving_atom": 127}, {"atoms": "Ga2–O7", "group": "OH(O)", "length_ang": 2.154, "bond_order": 0.31, "charge": -0.37, "hydrogen_bonds_accepted": 0, "angle_from_the_leaving_atom": 108}]}], "net_reaction": {"about": "That bond's reaction with the neutral reagent, between separate molecules in the continuum with no explicit water, each at 1 mol/L but for water, which is pure. The form of [OH][Ga]([OH])(<-[OH2])[O][AsH2] that is used has OH(As)(Ga) and OH(Ga) in place of the named form's O(As)(Ga) and OH₂(Ga), since none was found that is clearly lower by ωB97M-V. The path's own products may differ from these, as by taking up water. Against eight measured equilibria, ωB97M-V's net reactions are 28 kJ/mol (109%) too favourable for the four in which HF replaces a borate's OH, and 6 (47%) off on average for the rest.", "smiles": "OO + [OH][Ga]([OH])(<-[OH2])[AsH2] >> O + [OH][Ga]([OH])(<-[OH2])[O][AsH2]", "free_energy_at_25_C_kJ_per_mol": {"ωB97M-V": -310.3, "PBE0-D3(BJ)": -292.1, "r²SCAN-D4": -298.9, "LC-ωPBE-D3(BJ)": -309.0, "CCSD(T)": -316.4, "ωB97M-V in C-PCM": -293.4}, "energy_without_thermal_terms_by_ωB97M-V_kJ_per_mol": -324.6}, "other_saddles_or_held_points": {"about": "These are the structures' own B3LYP-D4 energies, with no thermal terms, above the reactants' complex. None is on the paths above.", "list": [{"between": ["the reactants' complex", "intermediate 4"], "is_a_saddle": true, "energy_kJ_per_mol": 35.3, "changing_bonds_ang": ["Ga–O 3.48"]}, {"between": ["the reactants' complex", "the products' complex"], "is_a_saddle": true, "energy_kJ_per_mol": 100.1, "changing_bonds_ang": ["Ga–As 2.56", "Ga–O 2.06", "As–O 2.85", "O–O 1.70"]}]}, "starts_in_the_search": 15828, "doubts": ["Some of these results are doubtful; see the notes after them."], "series": ["Ga(OH)₂(H₂O) bound to an element of group V, in which what changes is the group that leaves", "M(OH)₂(H₂O)–AsH₂, in which what changes is the element M", "Ga(OH)₂(H₂O)–AsH₂ with each etchant"], "structures_ang": {"the separate cluster": ["O 1.204 1.830 0.206", "Ga 0.105 0.478 -0.433", "O -0.895 -0.061 1.330", "O -1.271 1.436 -1.225", "As 0.986 -1.588 -1.354", "H 2.050 1.479 0.519", "H -0.441 -0.756 1.840", "H -1.039 0.674 1.952", "H -1.886 0.853 -1.692", "H 1.527 -2.030 0.004", "H -0.340 -2.316 -1.146"], "the reactants' complex": ["O 1.650 -0.677 -0.472", "Ga -0.164 -0.860 -0.049", "O -0.673 0.990 -0.852", "O -0.038 -0.334 1.747", "As -1.620 -2.613 -0.853", "O 2.319 1.606 0.738", "O 0.987 2.044 1.096", "H 1.828 -0.786 -1.418", "H -1.613 1.227 -0.774", "H -0.878 -0.409 2.222", "H 0.611 1.252 1.584", "H -1.527 -2.095 -2.287", "H -2.863 -1.778 -0.555", "H 2.150 0.779 0.190", "H -0.169 1.655 -0.319"], "saddle 1": ["O -0.115 -1.761 0.266", "Ga 0.115 0.038 -0.151", "O -1.640 0.769 0.474", "O -0.678 -0.194 -2.122", "As 1.988 1.479 -0.660", "O 0.015 0.429 2.121", "O -0.216 -0.845 2.796", "H 0.645 -2.294 -0.008", "H -1.819 1.686 0.208", "H -1.570 -0.580 -2.151", "H -0.731 0.634 -2.631", "H 2.917 0.692 0.260", "H 2.382 0.661 -1.886", "H -1.112 0.754 1.459", "H -0.180 -1.469 2.027"], "intermediate 1": ["O -0.569 1.809 -0.861", "Ga -0.878 0.042 -0.404", "O 0.838 -0.776 -1.118", "O 2.662 0.396 0.328", "As -2.709 -1.327 -1.207", "O 0.474 0.876 1.920", "O -0.586 -0.023 1.482", "H 1.980 0.648 0.995", "H 3.280 -0.185 0.798", "H 1.641 -0.410 -0.620", "H -0.939 2.014 -1.732", "H -3.709 -0.645 -0.277", "H -2.404 -2.427 -0.192", "H 0.873 -1.744 -1.037", "H 0.047 1.751 1.926"], "saddle 2": ["O 1.061 -1.306 -1.883", "Ga -0.295 -0.573 -0.868", "O -0.397 1.228 -1.337", "O 0.937 2.327 0.678", "As -2.390 -1.831 -0.458", "O 1.141 0.085 1.834", "O -0.176 -0.690 1.020", "H 1.093 1.036 1.400", "H 0.410 2.038 -0.126", "H 0.365 2.937 1.168", "H 1.112 -2.266 -1.762", "H -2.933 -1.051 0.728", "H -1.826 -2.967 0.379", "H -0.008 1.400 -2.208", "H 1.907 -0.367 1.434"], "the products' complex": ["O 0.246 -1.546 -2.077", "Ga 0.478 -0.086 -0.988", "O 2.288 0.180 -0.835", "O -0.592 1.403 -1.300", "As 0.392 -1.689 2.105", "O -1.659 1.652 1.168", "O -0.283 -0.562 0.750", "H -0.691 -1.705 -2.265", "H 2.490 0.957 -0.293", "H -0.114 2.106 -1.765", "H -1.390 1.781 0.221", "H 1.854 -1.332 1.844", "H 0.457 -2.891 1.169", "H -2.623 1.554 1.153", "H -0.851 0.180 1.113"], "saddle 3": ["O 1.607 1.941 -1.636", "Ga 1.419 0.327 -0.766", "O 3.040 -0.016 0.044", "O 1.611 -0.944 -2.392", "As -0.668 -0.218 0.388", "O -3.325 0.362 3.482", "O -2.160 0.152 2.183", "H 0.748 2.316 -1.881", "H 2.964 -0.716 0.710", "H 0.869 -0.908 -3.023", "H 1.710 -1.883 -2.155", "H -0.519 -1.725 0.457", "H -1.612 -0.202 -0.799", "H -4.070 0.613 2.910", "H -1.613 0.903 2.478"], "intermediate 2": ["O 1.853 2.136 -0.360", "Ga 0.310 1.201 0.004", "O -1.138 2.308 0.248", "O -0.206 0.365 -1.705", "As 0.512 -0.670 1.605", "O -0.261 -2.122 1.111", "O -1.220 -1.902 -1.252", "H 2.635 1.565 -0.313", "H -1.234 2.579 1.173", "H -0.646 -0.574 -1.585", "H 0.526 0.270 -2.338", "H -0.024 -0.299 2.969", "H 1.955 -0.992 1.918", "H -2.186 -1.844 -1.186", "H -0.875 -2.020 -0.289"], "saddle 4": ["O 1.743 2.185 -0.421", "Ga 0.226 1.221 -0.008", "O -1.170 2.306 0.509", "O -0.465 0.430 -1.626", "As 0.614 -0.701 1.516", "O -0.096 -2.180 0.963", "O -1.101 -1.874 -1.258", "H 2.524 1.613 -0.469", "H -1.056 2.628 1.416", "H -0.796 -0.690 -1.497", "H 0.154 0.487 -2.372", "H 0.095 -0.466 2.913", "H 2.074 -0.985 1.773", "H -2.066 -1.935 -1.180", "H -0.681 -2.039 -0.257"], "intermediate 3": ["O -1.408 -2.162 -1.422", "Ga -0.984 -0.771 -0.286", "O -2.415 0.336 0.056", "O -0.333 -1.231 1.394", "As 0.836 0.599 -1.397", "O 1.623 1.751 -0.280", "O 1.037 0.932 2.209", "H -0.623 -2.674 -1.670", "H -2.785 0.709 -0.758", "H 0.260 -1.997 1.359", "H 0.517 0.111 1.986", "H 0.452 1.525 -2.516", "H 2.009 -0.134 -1.993", "H 1.408 1.487 0.661", "H 0.408 1.519 2.656"], "saddle 5": ["O 0.913 -1.699 -0.684", "Ga 0.037 -0.354 0.232", "O -0.717 -0.819 1.844", "O 0.659 1.382 -0.056", "As -2.054 0.225 -1.165", "O 2.297 -0.800 1.612", "O -1.678 1.957 -1.521", "H 1.038 -1.470 -1.617", "H -0.012 -1.022 2.478", "H 0.775 1.860 0.779", "H 2.899 -0.048 1.508", "H -2.337 -0.301 -2.548", "H -3.451 0.336 -0.613", "H -0.814 2.097 -1.067", "H 2.445 -1.344 0.818"], "intermediate 4": ["O 0.340 1.531 0.778", "Ga -0.720 0.320 -0.166", "O -1.261 -0.924 1.123", "O 2.726 0.314 0.578", "As -1.877 0.878 -2.212", "O 0.700 -2.278 0.048", "O 0.891 -1.027 -0.647", "H -2.135 -1.292 0.925", "H -0.081 -2.030 0.631", "H 3.021 -0.073 1.417", "H 1.966 0.914 0.810", "H -2.985 -0.131 -1.925", "H -2.631 2.015 -1.526", "H 0.328 2.410 0.369", "H 1.720 -0.628 -0.202"]}, "notes_on_the_results": {"doubts": ["The structures' own method gives a barrier 41 kJ/mol lower, so ωB97M-V's own saddle may lie elsewhere."]}, "run_times": ["search by a learned potential (OrbMol-v2) plus a model of solvation, 7 runs (11 to 15 atoms): 50 to 929 s each on 16 vCPUs (AMD EPYC, Intel Xeon).", "convergence of saddles, with the descents to their ends, by B3LYP-D4 in C-PCM water, in PySCF, 8 runs (15 atoms): 205 to 859 s each on 8 vCPUs (AMD EPYC).", "relaxation of the lowest candidates by B3LYP-D4 in C-PCM water, in PySCF, 6 runs (15 atoms): 123 to 263 s each on 8 vCPUs (AMD EPYC, Intel Xeon).", "search by a learned potential (OrbMol-v2) plus a model of solvation, 2 runs (15 atoms): 165 to 251 s each on 32 vCPUs (AMD EPYC, Intel Xeon).", "vibrations by B3LYP-D4 in C-PCM water, in PySCF, 13 runs (12 to 15 atoms): 101 to 244 s each on 16 vCPUs (AMD EPYC, Intel Xeon).", "def2-TZVPD single points in PySCF, in four functionals in SMD water, and in ωB97M-V also in C-PCM and a vacuum, 18 runs (3 to 15 atoms): 18 to 461 s each on 4 vCPUs (AMD EPYC, Intel Xeon).", "relaxation of the lowest candidates by B3LYP-D4 in C-PCM water, in PySCF, 5 runs (3 to 12 atoms): 17 to 239 s each on 4 vCPUs (AMD EPYC, Intel Xeon).", "vibrations by B3LYP-D4 in C-PCM water, in PySCF, 3 runs (3 to 11 atoms): 7 to 272 s each on 4 vCPUs (AMD EPYC).", "search by a learned potential (OrbMol-v2) plus a model of solvation, 2 runs (3 to 4 atoms): 10 to 60 s each on 4 vCPUs (AMD EPYC)."]}